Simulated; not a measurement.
{"series": "Knocking Si, kicked with any ligands of its own, off Si₀.₅Ge₀.₅(100)-(2×1), with one H on each dimer atom, along the normal, after a modification (H replaced by F)", "what_changes": "the coverage, and with it the site", "about": "These values are gathered from the members' own records, and the series may have further members that aren't given here. A pair of members is compared in the methods that have both. The methods disagree on it if two put it in opposite orders, each by more than any stated margin, and it's otherwise too close to tell if one is within that margin. Signs are counted likewise. A percentage is null where the mean size is within the margin. Agreement between methods doesn't show that they're right.", "quantities": [{"quantity": "the least kick that takes it off, in eV", "methods_and_checks": ["Molecular dynamics in r²SCAN in VASP, on few k-points, with each threshold found to within 3%. Where surfaces are compared, each has one site, chosen for its few bonds to the host, and beside a foreign atom if any is. It needn't be the easiest site. A group's atoms all get the same velocity, and the threshold for a recoil of just one of them could be quite different. A sample was searched again in other functionals. Three thresholds in r²SCAN were checked against electron-beam damage. A threshold's largest part is the energy to free an atom, which was checked by 24 elements' cohesive energies, without zero-point or spin–orbit terms. In r²SCAN those are a mean of 0.36 eV (6%) off, and the differences between elements 0.51 eV (25%), of which 94% have the right sign. The three thresholds meet the marks that were set beforehand, and those differences miss theirs, of 20%. Neither check has a surface of this sort, so it's unchecked."], "members": [{"member": "none: SiH from atom 52, with 3 bonds to Ge", "r²SCAN": 8.15}, {"member": "1 in the cell, or 0.8 per nm²: SiF from atom 70, with 3 bonds to Ge and Si", "note": "After a weaker kick it comes back while moving fast sideways, and might then bounce off.", "r²SCAN": 8.3}, {"member": "2 in the cell, or 1.6 per nm²: SiF from atom 68, with 3 bonds to Ge", "r²SCAN": 7.27}, {"member": "4 in the cell, or 3.3 per nm²: SiF from atom 68, with 3 bonds to Ge", "note": "After a weaker kick it comes back while moving fast sideways, and might then bounce off.", "r²SCAN": 7.31}, {"member": "6 in the cell, or 4.9 per nm²: SiF₃ from atom 70, with 1 bond to Ge", "r²SCAN": 3.94}, {"member": "8 in the cell, or 6.5 per nm²: SiF₃ from atom 75, with 1 bond to Ge", "note": "Its own record lists doubts.", "r²SCAN": 3.5}]}, {"quantity": "the frozen removal energy, in eV", "methods_and_checks": ["In VASP, on few k-points. The energy to take the kicked atoms far away with every atom frozen, theirs and the slab's, as single points on the r²SCAN structure. The slab and the free atoms are each neutral, and each the lowest that a few starting spins led to. The other methods start from r²SCAN's electronic states, and only rVV10 has long-range dispersion. Nothing relaxes, so it's more than a desorption energy. It can't be measured."], "members": [{"member": "none: SiH from atom 52, with 3 bonds to Ge", "r²SCAN": 6.52, "r²SCAN+rVV10": 6.67, "PBEsol": 6.53, "RPBE": 5.66, "HSE06": 6.6}, {"member": "1 in the cell, or 0.8 per nm²: SiF from atom 70, with 3 bonds to Ge and Si", "r²SCAN": 6.26, "r²SCAN+rVV10": 6.43, "PBEsol": 6.23, "RPBE": 5.48, "HSE06": 6.32}, {"member": "2 in the cell, or 1.6 per nm²: SiF from atom 68, with 3 bonds to Ge", "r²SCAN": 5.87, "r²SCAN+rVV10": 6.03, "PBEsol": 5.81, "RPBE": 4.97, "HSE06": 5.92}, {"member": "4 in the cell, or 3.3 per nm²: SiF from atom 68, with 3 bonds to Ge", "r²SCAN": 5.85, "r²SCAN+rVV10": 6.02, "PBEsol": 5.8, "RPBE": 4.96, "HSE06": 5.91}, {"member": "6 in the cell, or 4.9 per nm²: SiF₃ from atom 70, with 1 bond to Ge", "r²SCAN": 2.89, "r²SCAN+rVV10": 3.06, "PBEsol": 2.92, "RPBE": 2.48, "HSE06": 2.88}, {"member": "8 in the cell, or 6.5 per nm²: SiF₃ from atom 75, with 1 bond to Ge", "note": "Its own record lists doubts.", "r²SCAN": 2.83, "r²SCAN+rVV10": 3.0, "PBEsol": 2.85, "RPBE": 2.37, "HSE06": 2.8}], "agreement": {"margin": 0.1, "all methods": {"on_each_member's_sign": {"agree": 6, "disagree": 0}, "on_each_pair's_order": {"agree": 13, "disagree": 0, "too_close_to_tell": 2}}, "r²SCAN+rVV10 against r²SCAN": {"on_each_member's_sign": {"agree": 6, "disagree": 0}, "on_each_pair's_order": {"agree": 13, "disagree": 0, "too_close_to_tell": 2}, "mean_difference": 0.165, "mean_absolute_difference_as_percent_of_the_mean_size": 3.3, "mean_absolute_difference_in_changes_between_members_as_percent_of_their_mean_size": 0.5}, "PBEsol against r²SCAN": {"on_each_member's_sign": {"agree": 6, "disagree": 0}, "on_each_pair's_order": {"agree": 13, "disagree": 0, "too_close_to_tell": 2}, "mean_difference": -0.0133, "mean_absolute_difference_as_percent_of_the_mean_size": 0.7, "mean_absolute_difference_in_changes_between_members_as_percent_of_their_mean_size": 2.4}, "RPBE against r²SCAN": {"on_each_member's_sign": {"agree": 6, "disagree": 0}, "on_each_pair's_order": {"agree": 13, "disagree": 0, "too_close_to_tell": 2}, "mean_difference": -0.717, "mean_absolute_difference_as_percent_of_the_mean_size": 14.2, "mean_absolute_difference_in_changes_between_members_as_percent_of_their_mean_size": 13.4}, "HSE06 against r²SCAN": {"on_each_member's_sign": {"agree": 6, "disagree": 0}, "on_each_pair's_order": {"agree": 13, "disagree": 0, "too_close_to_tell": 2}, "mean_difference": 0.035, "mean_absolute_difference_as_percent_of_the_mean_size": 1.0, "mean_absolute_difference_in_changes_between_members_as_percent_of_their_mean_size": 2.7}}}]}